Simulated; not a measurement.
{"formula": "Ca2Au2In3Al", "space_group": "Cm", "property": "plasma frequency and Fermi velocity", "method": {"name": "r²SCAN", "program": "The DFT code and BoltzTraP2 26.3.1", "known_error": "In our tests on 28 metals, its plasma frequencies missed the measured ones by 13% in the median and were mostly too high, most of all in the magnets Fe and FeSn, at 1.7 and 2.6 times the measured."}, "notes": ["BoltzTraP2 interpolated the bands from 845 irreducible k-points. The sums over the Fermi surface are at 300 K, without spin–orbit coupling. The plasma frequency is Drude's, unscreened. All electrons are taken to have one mean free path λ, which isn't calculated. Correlations that make electrons heavier are left out."], "structure": {"cell": {"a": 10.726, "b": 4.535, "c": 7.45, "beta": 90.85}, "sites": [["Ca", "2a", 0, 0, 0], ["Ca", "2a", 0.1508, 0, 0.5139], ["Au", "2a", 0.2791, 0, 0.9777], ["Au", "2a", 0.8564, 0, 0.5143], ["In", "2a", 0.4338, 0, 0.2991], ["In", "2a", 0.4538, 0, 0.7002], ["In", "2a", 0.7094, 0, 0.196], ["Al", "2a", 0.7216, 0, 0.8069]], "relaxed_in": "r²SCAN", "starting_structure": "a calculated one from the Open Quantum Materials Database"}, "values": {"plasma_frequency_eV": 4.33, "rms_fermi_velocity_1e5_m_per_s": 7.47, "resistivity_times_mean_free_path_1e-16_ohm_m2": 21.3, "lowest_plasma_frequency_eV": 3.76, "highest_plasma_frequency_eV": 5.1, "resistivity_times_mean_free_path_along_best_axis_1e-16_ohm_m2": 16.0, "resistivity_times_mean_free_path_along_worst_axis_1e-16_ohm_m2": 28.1}, "ground_state": {"method": "r²SCAN", "program": "dft", "energy_above_hull_meV_per_atom": 18, "magnetic_order": "none"}, "notes_on_the_results": {"notes": ["The plasma frequency is 5.10 eV along b, 4.00 at 12° from a and 3.76 at 12° from the normal to the ab plane, with a root mean square of 4.33. On their own k-mesh, these sums have 0.29 states per eV and atom at the Fermi level.", "The resistivity times λ is 16.0 × 10⁻¹⁶ Ω m² along b, 23.3 at 6° from a and 28.1 at 6° from the normal to the ab plane, with a harmonic mean of 21.3."]}, "run_times": {"this_property": ["r²SCAN single point with band energies, 5 runs (8 atoms, 240 k-points): from 14 s (bands at 113 k-points) to 31 s (bands at 320 k-points) on 16 vCPUs (AMD EPYC), summing to 2.0 min.", "BoltzTraP2, band interpolation and Boltzmann transport, 3 runs (8 atoms, 4 bands): from 8 s (113 irreducible k-points) to 10 s (845 irreducible k-points) on 4 vCPUs (Intel Xeon), summing to 27 s.", "Together these used 34 vCPU-minutes."]}}